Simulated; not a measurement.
{"formula": "BaZrS3", "space_group": "Pnma", "property": "point defect", "of": {"defect": "K on Ba's site"}, "method": {"name": "r²SCAN+rVV10 supercell at one k-point, searched from several starting structures in PBEsol, corrected for its size, and set against HSE06's band edges", "program": "VASP 6.6.1, with our DFT code for the band edges and the permittivity, and pydefect 0.10.1 for the correction", "known_error": "Twenty-four acceptors' levels were 0.26 eV from measured ones on average, and mostly too deep; formation energies were 0.5 eV off for Schottky and Frenkel pairs, nearly all in halides, and a like calculation of neutral oxygen vacancies was 0.8 eV off."}, "notes": ["Charges from +1 to −1 were calculated, in a supercell of 60 atoms whose images lie 10.0 Å apart. There, at one mean-value k-point, away from Γ, VASP relaxed ten defect structures with PBEsol, and then, with r²SCAN+rVV10, the best at each charge that the defect held. A relaxation stops, often at its first step in the second functional, once it is predicted to gain under 4 meV more in the first or 8 meV in the second, and that gain is counted. One that runs out of steps may have up to 50 meV left. The size correction (after Kumagai and Oba) uses a static permittivity of 59 to 66 by axis.", "This K has no valence electron left to give once the defect's charge is −1, so at +1 the further holes are on the host's atoms. Only the nearest neighbours are listed, so longer bonds may be left out.", "The remaining notes are on the crystal's structure and ground state.", "The gap in r²SCAN+rVV10 is typically 20 to 30% too narrow, by our tests."], "caution": "Some of these results are doubtful; see the notes after them.", "values": {"host_band_gap_eV": 1.81, "stable_charges": [1, -1], "further_charges_may_be_stable": true, "transition_levels": [{"charges": "+1/-1", "above_valence_band_eV": 0.4, "below_conduction_band_eV": 1.41}], "formation_energy_with_fermi_level_at_valence_band_top_eV": {"+1": 0.69, "-1": 1.48}, "formation_energy_with_fermi_level_in_mid_gap_eV": 0.58, "growth_for_these_energies": {"favours_the_defect": "most", "chemical_potentials_from_elements_at_0_K_eV": {"K": -2.34, "Ba": -5.06}, "in_equilibrium_with": ["solid ZrS₃ from the Materials Project", "solid K₂ZrS₃ (structure by analogy)"]}}, "structure": {"cell": {"a": 7.098, "b": 9.993, "c": 7.011}, "sites": [["Ba", "4c", 0.0467, 0.25, 0.4902], ["Zr", "4a", 0, 0, 0], ["S", "4c", 0.4951, 0.25, 0.5633], ["S", "8d", 0.2105, 0.533, 0.7105]], "relaxed_in": "r²SCAN+rVV10", "starting_structure": "a calculated one from the Materials Project"}, "ground_state": {"method": "r²SCAN+rVV10", "program": "our DFT code", "energy_above_hull_meV_per_atom": 0, "magnetic_order": "none"}, "notes_on_the_results": {"notes": ["Aligned by the mean electrostatic potential, HSE06's valence-band top lies 0.35 eV below r²SCAN+rVV10's, and its conduction-band bottom 0.13 eV above r²SCAN+rVV10's, whose gap is 1.33 eV with the supercell's settings. Unless it is said below, a deep level stays put while those edges move, so its depth changes by that edge's shift.", "The level (+1/−1) is where those two charges cross, but the charge 0 may be stable between them, since the search for a trapped hole found only one that has at most a quarter of its orbital on any one atom, and whose depth this method can't give. The charge of +1 may not be stable at all, since the state at a charge of 0 may lie lower.", "At a charge of −1, it has 8 S at 3.18 to 3.51 Å, where Ba had 8 S at 3.15 to 3.43 Å. At a charge of +1, it has 8 S at 2.95 to 3.56 Å, where Ba had 8 S at 3.15 to 3.43 Å (of which 1 S is now 3.63 Å away), and lies 0.5 Å off the site, and one S atom has moved 1.4 Å off its site, and two S have formed a bond of 2.09 Å.", "These further numbers aren't settled. At a charge of 0 the search for a trapped hole found one that is bound by 0.22 eV, but only 25% of it lies on its leading atom. The distortion that traps the hole costs 0.36 eV, so that its light would peak at 1.22 eV.", "With the Fermi level less than 0.32 eV below the conduction-band bottom its energy is below zero, so it would form until it had pushed the Fermi level back."]}, "run_times": {"this_property": ["Our DFT code, r²SCAN single point, 2 runs (20 atoms): 14 s (24 k-points) and 29 s (90 k-points) on 4 vCPUs (Intel Xeon 6975P-C).", "Our DFT code, r²SCAN single point with band energies, 4 runs (20 atoms): from 12 s (32 k-points, bands at 4 k-points) to 36 s (24 k-points, bands at 57 k-points) on 4 vCPUs, summing to 1.8 min.", "Our DFT code, HSE06 single point with band energies (20 atoms, 32 k-points, bands at 4 k-points): 2.2 min on 32 vCPUs (AMD EPYC).", "Our DFT code, r²SCAN DFPT Γ-point phonons, permittivity and Born charges with their ground state (20 atoms, 72 k-points, further k-points of its own for the field's response): 2.7 min on 16 vCPUs (AMD EPYC).", "pydefect, finite-size charge corrections, 22 runs: 2 to 4 s each on 4 vCPUs (AMD EPYC), summing to 67 s.", "Its runs, timed or not, include those on the perfect crystal, and any on an element, but not those behind its hull of competing phases."]}}